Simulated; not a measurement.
{"formula": "La5PtAu2", "space_group": "Pbam", "property": "Bader charges", "method": {"name": "r²SCAN, with Bader's analysis of the density", "program": "our DFT code", "known_error": "In our tests on over 100 crystals, our DFT code's and VASP's mean charges of an element differed by 0.01 e in the median, and by about 0.3 e at most, in perchlorates, where our DFT code's match a calculation with all the electrons."}, "notes": ["Sites are numbered by element in the order of the structure's list, and are given only where an element's atoms differ by 0.05 e or more.", "A Bader charge is not an oxidation state: in a salt it's usually smaller, and in an alloy it also counts how the atoms share the space.", "Our own script averages the atoms' charges, and gives any maximum of the density on a bond between two like atoms of a non-metal or metalloid to those atoms.", "Electrons between the atoms, as in an electride, count as an atom's unless the density has a maximum there.", "The values leave out spin–orbit coupling."], "structure": {"cell": {"a": 8.422, "b": 12.016, "c": 4.71}, "sites": [["La", "2a", 0, 0, 0], ["La", "4g", 0.1521, 0.2902, 0], ["La", "4h", 0.1846, 0.581, 0.5], ["Pt", "2c", 0, 0.5, 0], ["Au", "4h", 0.0723, 0.8307, 0.5]], "relaxed_in": "r²SCAN", "starting_structure": "a calculated one from the Alexandria database"}, "values": {"mean_charges_e": {"La": 1.2, "Pt": -2.16, "Au": -1.91}, "charges_of_unlike_sites_e": {"La1": 0.99, "La2": 1.28, "La3": 1.22}, "mean_basin_volumes_Å3": {"La": 25.9, "Pt": 35.3, "Au": 36.8}}, "ground_state": {"method": "r²SCAN", "program": "our DFT code", "energy_above_hull_meV_per_atom": 43, "magnetic_order": "none"}, "notes_on_the_results": {"notes": ["The remaining notes are on the crystal's structure and ground state.", "Started from a learned potential's guess instead, DFT relaxes the crystal into another form, with space group Pbam and 30.41 Å³ per atom, which is 5 meV per atom lower, and which the energy above the hull doesn't count."]}, "run_times": {"this_property": ["Our DFT code, r²SCAN single point with Bader charges (16 atoms, 180 k-points): 16 s on 16 vCPUs (AMD EPYC)."]}}